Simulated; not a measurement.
{"formula": "KInAs", "space_group": "C2/m", "property": "orbital make-up of the electronic states", "method": {"name": "r²SCAN+rVV10, with Löwdin's projections of the states", "program": "our DFT code", "known_error": "In our tests on 61 crystals, our DFT code and VASP agreed within 0.05 eV on a centre and 1 point on a share nine times in ten, but another choice of orbitals often changes a share by 10 to 60% of itself, and typically moves a centre by 0.1 eV, or by 0.3 for an early metal's d and 0.7 for a metal's p."}, "notes": ["Our DFT code projects the states on free atoms' orbitals, made orthogonal by Löwdin's method, and our own script averages over energy, so counts and shares are approximate.", "A shell's centre is the mean energy of the middle 80% of its filled states, over all its element's atoms, and its marks are the means around their 10% and 90% points. Its count includes its share of the bonds, so a formally empty shell has one too.", "Energies are from the valence-band top, and states are counted down to −17 eV. A shell may have gaps between its marks, so its centre is a mean and needn't be a level. Weight in a distant band can pull a mark far out, and the centre too.", "The shares of the highest filled and the lowest empty state are means over any states that are degenerate with them. Those within 0.3 eV can differ, since a flatter band nearby can outweigh that state.", "The rest of the states lies in shells that aren't named, such as most elements' outer s, or in no orbital, as between the atoms. Most metals' empty p shells aren't projected on, so their neighbours' counts and shares take in part of that weight.", "These states are calculated without spin–orbit coupling, which would split In 5p."], "caution": "The crystal's structure or ground state is in some doubt; see the notes after the results.", "structure": {"cell": {"a": 11.109, "b": 4.319, "c": 7.769, "beta": 100.84}, "sites": [["K", "4i", 0.1195, 0, 0.3295], ["In", "4i", 0.3794, 0, 0.0493], ["As", "4i", 0.181, 0, 0.7727]], "relaxed_in": "r²SCAN+rVV10", "starting_structure": "a calculated one from the Alexandria database"}, "values": {"filled_shells": {"K 3p": {"electrons_per_atom": 6.0, "centre_eV": -14.9, "lower_mark_eV": -15.0, "upper_mark_eV": -14.8}, "In 5s": {"electrons_per_atom": 1.1, "centre_eV": -5.64, "lower_mark_eV": -9.7, "upper_mark_eV": -3.0}, "In 5p": {"electrons_per_atom": 1.9, "centre_eV": null, "lower_mark_eV": null, "upper_mark_eV": -1.1}, "As 4s": {"electrons_per_atom": 1.6, "centre_eV": -10.31, "lower_mark_eV": -11.7, "upper_mark_eV": -6.5}, "As 4p": {"electrons_per_atom": 4.1, "centre_eV": -2.19, "lower_mark_eV": -5.1, "upper_mark_eV": -0.9}}, "shares_within_0.3_eV_of_the_valence_band_top_percent": {"As 4p": 66, "In 5p": 19, "In 5s": 7, "the rest": 8}, "shares_within_0.3_eV_of_the_conduction_band_bottom_percent": {"In 5p": 28, "As 4s": 17, "In 5s": 16, "As 4p": 15, "the rest": 23}, "shares_of_the_highest_filled_state_percent": {"As 4p": 73, "In 5p": 10, "In 5s": 9, "the rest": 7}, "shares_of_the_lowest_empty_state_percent": {"In 5s": 34, "As 4p": 17, "As 4s": 13, "In 5p": 3, "the rest": 32}}, "ground_state": {"method": "r²SCAN+rVV10", "program": "our DFT code", "energy_above_hull_meV_per_atom": 0, "magnetic_order": "none"}, "notes_on_the_results": {"notes": ["Part of In 5p lies far down, among the s bands, which pull its lower mark down to −10.6 eV, and can pull its centre too, which comes out at −3.71 eV, so neither is given as a value.", "The highest energy at which K 3p holds most of the states is −14.78 eV, with no empty range between that and the next filled states.", "The remaining notes are on the crystal's structure and ground state.", "At its size, the gap in r²SCAN+rVV10 is typically 20 to 40% too narrow, by our tests, and can be under half the real one."]}, "run_times": {"this_property": ["Our DFT code, r²SCAN+rVV10 single point with density of states (6 atoms, 196 k-points, 1,568-point k-mesh for the density of states): 32 s on 16 vCPUs (Intel Xeon)."]}}